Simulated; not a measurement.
{"formula": "Zr2In3", "space_group": "Fdd2", "property": "orbital make-up of the electronic states", "method": {"name": "r²SCAN, with Löwdin's projections of the states", "program": "our DFT code", "known_error": "In our tests on 61 crystals, our DFT code and VASP agreed within 0.05 eV on a centre and 1 point on a share nine times in ten, but another choice of orbitals often changes a share by 10 to 60% of itself, and typically moves a centre by 0.1 eV, or by 0.3 for an early metal's d and 0.7 for a metal's p."}, "notes": ["Our DFT code projects the states on free atoms' orbitals, made orthogonal by Löwdin's method, and our own script averages over energy, so counts and shares are approximate.", "A shell's centre is the mean energy of the middle 80% of its filled states, over all its element's atoms, and its marks are the means around their 10% and 90% points. Its count includes its share of the bonds, so a formally empty shell has one too.", "Energies are from the Fermi level, and states are counted down to −17 eV. A shell may have gaps between its marks, so its centre is a mean and needn't be a level. Weight in a distant band can pull a mark far out, and the centre too.", "Densities of states are of both spins, and are converged to about 5%, except beside narrow peaks and in dips. Those at the Fermi level are averaged over about 0.1 eV, so beside a steep edge they take in its tail.", "The rest of the states lies in shells that aren't named, such as most elements' outer s, or in no orbital, as between the atoms. Most metals' empty p shells aren't projected on, so their neighbours' counts and shares take in part of that weight.", "These states are calculated without spin–orbit coupling, which would split In 5p."], "values": {"filled_shells": {"Zr 4d": {"electrons_per_atom": 3.1, "centre_eV": -1.47, "lower_mark_eV": -4.7, "upper_mark_eV": -0.3}, "In 5s": {"electrons_per_atom": 1.1, "centre_eV": -5.8, "lower_mark_eV": -8.6, "upper_mark_eV": -2.4}, "In 5p": {"electrons_per_atom": 2.2, "centre_eV": -2.89, "lower_mark_eV": -7.0, "upper_mark_eV": -0.8}}, "states_at_the_fermi_level_per_eV_per_atom": 0.43, "mean_states_per_eV_per_atom_in_ranges_from_the_fermi_level": {"−1.5 to 0 eV": 0.79, "−0.3 to 0 eV": 0.66, "0 to 0.3 eV": 0.33, "0 to 1.5 eV": 0.49}, "shares_at_the_fermi_level_percent": {"Zr 4d": 76, "In 5p": 19, "In 5s": 2, "the rest": 3}, "states_at_the_fermi_level_per_eV_per_atom_of_its_element": {"Zr 4d": 0.81, "In 5s": 0.014, "In 5p": 0.13}}, "structure": {"cell": {"a": 10.306, "b": 14.66, "c": 5.898}, "sites": [["Zr", "16b", 0.0559, 0.1979, 0], ["In", "8a", 0, 0, 0.0979], ["In", "16b", 0.0624, 0.109, 0.5197]], "relaxed_in": "r²SCAN", "starting_structure": "a calculated one from the Alexandria database"}, "ground_state": {"method": "r²SCAN", "program": "our DFT code", "energy_above_hull_meV_per_atom": 34, "magnetic_order": "none"}, "notes_on_the_results": {"notes": ["Within 1.5 eV of the Fermi level the density of states, per eV and atom and averaged over about 0.1 eV, is highest (1.17) at −1.35 eV. It stays above half of that from −1.83 to −1.07 eV, which reaches beyond those 1.5 eV. Within 1.5 eV of the Fermi level it is lowest (0.25) at +0.40 eV.", "The remaining notes are on the crystal's structure and ground state.", "The crystal lies 34 meV per atom above another structure of this formula, one from Alexandria in space group P4/m."]}, "run_times": {"this_property": ["Our DFT code, r²SCAN single point with density of states (10 atoms, 8×8×8 k-mesh, 14×14×14 k-mesh for the density of states): 1.9 min on 16 vCPUs (Intel Xeon)."]}}